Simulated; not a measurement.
{"formula": "NH6PO4", "space_group": "I-42d", "property": "band gap", "method": {"name": "HSE06, without phonons or spin–orbit coupling, but for the values that name the coupling", "program": "dft"}, "notes": ["HSE06's band edges were sought on its k-mesh, at points where the ground state's bands lie at or near their edges, and where its own levels pointed to a narrower gap. So a place that symmetry doesn't fix is usually taken from those bands, and is only rough.", "Coordinates of k are in the reciprocal axes of the conventional cell."], "structure": {"cell": {"a": 7.371, "c": 7.633}, "sites": [["N", "4a", 0, 0, 0], ["H", "8d", 0.3551, 0.25, 0.125], ["H", "16e", 0.0185, 0.6136, 0.3264], ["P", "4b", 0, 0, 0.5], ["O", "16e", 0.0881, 0.6493, 0.8632]], "relaxed_in": "r²SCAN", "starting_structure": "a calculated one from the Materials Project"}, "values": {"band_gap_eV": 7.42, "gap_type": "indirect", "valence_top_at": "near k = (0.33, 0.33, 0)", "conduction_bottom_at": "Γ", "least_direct_gap_eV": 7.52, "least_direct_gap_at": "Γ", "band_gap_with_spin_orbit_eV": 7.42}, "measured": ["Measured: optical gap 6.8 eV (approximate one-photon absorption edge)."], "ground_state": {"method": "r²SCAN", "program": "dft", "energy_above_hull_meV_per_atom": 6, "band_gap_eV": 6.22, "magnetic_order": "none"}, "notes_on_the_results": {"notes": ["Spin–orbit coupling doesn't change the gap in r²SCAN on this structure, and so is taken not to change HSE06's.", "The remaining notes are on the crystal's structure and ground state.", "The crystal lies 6 meV per atom above another structure of this formula, one from the Materials Project in space group Fdd2, made of separate H₂PO₄ and NH₄ groups."], "on_the_method": {"known_error": "In our tests on 19 crystals other than halides to which it gave over 6 eV, HSE06 missed the measured gap, mostly an edge of absorption, by 0.65 eV on average, and was usually too narrow."}}, "run_times": {"this_property": ["HSE06 single point with band energies (24 atoms, 3×3×3 k-mesh, bands at 5 k-points): 20 s on 16 vCPUs (AMD EPYC).", "r²SCAN+SOC single point with band energies (24 atoms, 45 k-points, with a search for the band edges over many further k-points): 28 s on 16 vCPUs (AMD EPYC).", "Together these used 13 vCPU-minutes.", "Of these, the runs added for a study of the band edges with spin–orbit coupling (methods run: r²SCAN+SOC) used 7.5 vCPU-minutes.", "A calculation may also rest on runs that weren't added for it."]}}